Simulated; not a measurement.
{"formula": "TiCoRhAl", "space_group": "F-43m", "property": "relaxed structure and formation energy", "method": {"name": "r²SCAN", "program": "dft", "known_error": "On magnetic metals in our tests, it missed measured formation enthalpies by 0.08 eV per atom and volumes by 2% on average. Its competing phases and elements may have used any of our builds. Put on one zero, their energies agreed within 0.13 meV per atom in nine of ten, but about one magnetic run in fifty ended in another state."}, "notes": ["A learned potential took the relaxation's first steps, and DFT finished it. No distortion of lower symmetry was looked for, except any that an order of spins or orbitals brings, so the crystal may be unstable against one.", "The hull is built from a list of measured and predicted phases of these elements, in the same method. Most of those were relaxed by a learned potential and then loosely by DFT, which in a few left the potential's cell as it was.", "In our tests the cohesive energies of 22 transition metals missed by 0.4 eV per atom on average, and a compound carries its elements' errors in proportion.", "The states at the Fermi level are averaged over about 0.1 eV.", "The formation energy is relative to ω-Ti (lower in r²SCAN than its usual form), ferromagnetic fcc Co (lower in r²SCAN than its usual form), fcc Rh and fcc Al.", "Our list of phases has no other structure of this formula, so none was compared.", "r²SCAN puts the magnetic metals Cr, Fe and Co too low in energy beside many of their compounds, so one that has been made can seem unstable, most of all where that element is among its competing phases. In our tests, the formation energies of CoSb, Co₂P, Zr₂Co, HfCo₂, FeGe, FeSi and Cr₃Si lay about 0.1 to 0.2 eV per atom above measured ones, but those of Pt's alloys with Cr or Fe (CrPt₃, FePt, FePt₃ and Fe₃Pt) lay about as far below.", "r²SCAN can give a metal moments that are too large, or that the real one lacks, and can choose the wrong order."], "values": {"formation_energy_eV_per_atom": -0.843, "energy_above_hull_meV_per_atom": 0, "cohesive_energy_eV_per_atom": 5.45, "band_gap_eV": 0.0, "states_at_fermi_level_per_eV_per_atom": 0.32, "unenhanced_sommerfeld_coefficient_mJ_per_K2_per_mol_of_atoms": 0.76, "density_g_per_cm3": 7.38, "volume_Å3_per_atom": 13.31, "magnetic_order": "antiferromagnetic", "kind_of_order_is_decided_in_this_method": true, "net_moment_μB_per_formula_unit": 0.0, "dimensions_of_bonding": 3, "is_polar": false, "nearest_neighbours_Å": {"Co–Al": 2.59, "Ti–Co": 2.59, "Ti–Rh": 2.59}, "neighbours": {"Ti": "4 Rh at 2.59 Å, 4 Co at 2.59 Å and 6 Al at 2.99 Å", "Co": "4 Ti at 2.59 Å, 4 Al at 2.59 Å and 6 Rh at 2.99 Å", "Rh": "4 Ti at 2.59 Å, 4 Al at 2.59 Å and 6 Co at 2.99 Å", "Al": "4 Co at 2.59 Å, 4 Rh at 2.59 Å and 6 Ti at 2.99 Å"}, "lowest_mixture_of_other_formulas": [{"formula": "Co2TiAl", "space_group": "Fm-3m", "share_of_atoms": 0.5, "formation_energy_eV_per_atom": -0.604, "structure_is_from": "the Materials Project"}, {"formula": "Rh2TiAl", "space_group": "I4/mmm", "share_of_atoms": 0.5, "formation_energy_eV_per_atom": -1.077, "structure_is_from": "OQMD"}], "energy_above_that_mixture_meV_per_atom": -2}, "structure": {"cell": {"a": 5.971}, "sites": [["Ti", "4a", 0, 0, 0], ["Co", "4c", 0.25, 0.25, 0.25], ["Rh", "4d", 0.75, 0.75, 0.75], ["Al", "4b", 0.5, 0.5, 0.5]], "relaxed_in": "r²SCAN", "before_relaxation": {"source": "a calculated one from the Open Quantum Materials Database", "space_group": "F-43m", "cell": {"a": 5.982}, "sites": [["Ti", "4a", 0, 0, 0], ["Co", "4c", 0.25, 0.25, 0.25], ["Rh", "4d", 0.75, 0.75, 0.75], ["Al", "4b", 0.5, 0.5, 0.5]]}}, "run_times": {"relaxation_and_ground_state": ["The learned potential PET-OMat, first guess at the structure, which DFT may not use (4 atoms): 11 s on 4 vCPUs (AMD EPYC).", "r²SCAN single point, 7 runs: from 5 s (4 atoms, 9×9×9 k-mesh, light settings) to 33 s (8 atoms, 810 k-points, spin-polarised) on 4 vCPUs (AMD EPYC), summing to 1.7 min.", "r²SCAN single point (16 atoms, 256 k-points, spin-polarised, light settings): 11 s on 16 vCPUs (AMD EPYC).", "r²SCAN relaxation (4 atoms, 9×9×9 k-mesh, spin-polarised, 4 steps): 12 s on 4 vCPUs (AMD EPYC).", "r²SCAN relaxation (4 atoms, 16×16×16 k-mesh, spin-polarised, 4 steps): 11 s on 16 vCPUs (AMD EPYC).", "r²SCAN single point with band energies (8 atoms, 810 k-points, bands at 207 k-points, spin-polarised): 20 s on 16 vCPUs (AMD EPYC).", "Together these used 19 vCPU-minutes."]}}